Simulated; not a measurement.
{"formula": "CoPd7", "space_group": "Fm-3m", "property": "Bader charges", "method": {"name": "r²SCAN, with Bader's analysis of the density", "program": "our DFT code", "known_error": "In our tests on over 100 crystals, our DFT code's and VASP's mean charges of an element differed by 0.01 e in the median, and by about 0.3 e at most, in perchlorates, where our DFT code's match a calculation with all the electrons."}, "notes": ["Sites are numbered by element in the order of the structure's list, and are given only where an element's atoms differ by 0.05 e or more.", "A Bader charge is not an oxidation state: in a salt it's usually smaller, and in an alloy it also counts how the atoms share the space.", "Our own script averages the atoms' charges, and gives any maximum of the density on a bond between two like atoms of a non-metal or metalloid to those atoms.", "The remaining notes are on the crystal's structure and ground state.", "r²SCAN puts the magnetic metals Cr, Fe and Co too low in energy beside many of their compounds, so one that has been made can seem unstable, most of all where that element is among its competing phases.", "r²SCAN can give a metal moments that are too large, or that the real one lacks, and can choose the wrong order."], "caution": "Some of these results are doubtful; see the notes after them.", "values": {"mean_charges_e": null}, "structure": {"cell": {"a": 7.766}, "sites": [["Co", "4a", 0, 0, 0], ["Pd", "4b", 0.5, 0.5, 0.5], ["Pd", "24d", 0, 0.25, 0.25]], "relaxed_in": "r²SCAN", "starting_structure": "a calculated one from the Open Quantum Materials Database"}, "ground_state": {"method": "r²SCAN", "program": "our DFT code", "energy_above_hull_meV_per_atom": 12, "magnetic_order": "ferromagnetic"}, "notes_on_the_results": {"notes": ["A run for this analysis departs from the ground state's: the energy differs by over 25 meV per atom. So one of the two isn't converged, or they are in different states. For that reason its figures, which follow, don't count as the crystal's values.", "Bader charges, in e, as each element's mean: Co +0.57 and Pd −0.08.", "Where an element's atoms differ, their charges by site are: Pd1 −0.01 and Pd2 −0.09.", "The atoms' regions have mean volumes, in Å³, of: Co 11.4 and Pd 15.1."]}, "run_times": {"this_property": ["Our DFT code, r²SCAN single point with Bader charges (8 atoms, 9×9×9 k-mesh, spin-polarised): 41 s on 4 vCPUs (AMD EPYC)."]}}